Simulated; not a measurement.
{"formula": "SrAl12O19", "space_group": "P6_3mc", "property": "spontaneous polarisation and its reversal", "method": {"name": "r²SCAN, by the Berry phase along a path from a relaxed non-polar structure, at 0 K", "program": "The DFT code, with our own scripts for that structure, the path, the branch and the barrier", "known_error": "In our tests on 22 ferroelectric phases, the polarisation at 0 K was typically 28% from the one measured at finite temperature and usually too high, by half or more in all five with barriers under 5 meV per atom. At worst it was 6.6 times the measured one in SrBi₂Ta₂O₉ and 3.5 times in Sn₂P₂S₆, or 1.9 and 2.3 times other published values, which we took up only after seeing those misses. No measurement tests the barrier or the field."}, "notes": ["The polarisation is the change from the reference, a non-polar structure halfway to the reversed crystal, on the one branch that the Berry phase follows over 5 points of a path from there to the crystal, which are interpolated and not relaxed. It is the charge that this route carries, and one that moves other atoms, or turns whole molecules, can give another size or the opposite sign.", "The reference was relaxed with its symmetry held, and is given with its own axes, origin and order of sites.", "The shifts of the crystal's sites run from the reference to the crystal, and are measured from the mean of the O atoms.", "The reference is the top of the path. Another route could be easier.", "The ideal field comes from the path's steepest slope of the energy against the polarisation, with the whole crystal turning over at once. Real crystals switch at far lower fields, by moving the walls between domains, if they don't break down first.", "Of two far references that were found, DFT was given only the one that a learned potential, PET-OMat, chose after relaxing each itself. No value here is the potential's.", "References were sought only in the crystal's primitive cell. An antipolar order that needs a larger cell wasn't tried, and could lie far lower, even below the crystal.", "The remaining notes are on the crystal's structure and ground state.", "The gap in r²SCAN is typically 20 to 30% too narrow, by our tests."], "caution": "Some of these results are doubtful; see the notes after them.", "values": {"spontaneous_polarisation_μC_per_cm2": 5.3, "switching_barrier_upper_bound_meV_per_atom": 0.6, "polar_well_depth_upper_bound_meV_per_atom": 0.6, "ideal_switching_field_upper_bound_MV_per_cm": 3.2, "its_components_along_the_axes_μC_per_cm2": {"c": 5.3}, "quanta_between_branches_μC_per_cm2": {"c": 59.7}, "shifts_along_the_polarisation_Å": {"Sr": -0.05, "Al1": 0.24, "Al2": 0.01, "Al3": 0.0, "Al4": 0.01, "Al5": 0.01, "Al6": 0.01, "Al7": 0.0, "Al8": 0.02, "O1": 0.0, "O2": -0.06, "O3": 0.0, "O4": 0.0, "O5": -0.01, "O6": -0.02, "O7": 0.03, "O8": 0.01, "O9": 0.0}, "reference_band_gap_eV": 5.56, "reference_energy_above_the_crystal_meV_per_atom": 0.6, "reference_structure": {"space_group": "P6_3/mmc", "cell": {"a": 5.572, "c": 21.923}, "sites": [["Sr", "2c", "1/3", "2/3", 0.25], ["Al", "2a", 0, 0, 0], ["Al", "2b", 0, 0, 0.25], ["Al", "4f", "1/3", "2/3", 0.5284], ["Al", "4f", "1/3", "2/3", 0.6906], ["Al", "12k", 0.1682, 0.3364, 0.1088], ["O", "4e", 0, 0, 0.1495], ["O", "4f", "1/3", "2/3", 0.0543], ["O", "6h", 0.8184, 0.6368, 0.25], ["O", "12k", 0.1548, 0.3096, 0.552], ["O", "12k", 0.4976, 0.9952, 0.1482]]}}, "structure": {"cell": {"a": 5.567, "c": 22.023}, "sites": [["Sr", "2b", "1/3", "2/3", 0.0002], ["Al", "2a", 0, 0, 0.0132], ["Al", "2a", 0, 0, 0.2527], ["Al", "2b", "1/3", "2/3", 0.2807], ["Al", "2b", "1/3", "2/3", 0.4433], ["Al", "2b", "1/3", "2/3", 0.5621], ["Al", "2b", "1/3", "2/3", 0.7245], ["Al", "6c", 0.1676, 0.8324, 0.8612], ["Al", "6c", 0.1693, 0.8307, 0.1445], ["O", "2a", 0, 0, 0.1027], ["O", "2a", 0, 0, 0.3989], ["O", "2b", "1/3", "2/3", 0.1981], ["O", "2b", "1/3", "2/3", 0.8068], ["O", "6c", 0.1546, 0.8454, 0.7001], ["O", "6c", 0.1555, 0.8445, 0.3035], ["O", "6c", 0.1809, 0.8191, 0.5036], ["O", "6c", 0.4976, 0.5024, 0.1047], ["O", "6c", 0.4979, 0.5021, 0.9007]], "relaxed_in": "r²SCAN", "starting_structure": "a calculated one from the Alexandria database"}, "ground_state": {"method": "r²SCAN", "program": "dft", "energy_above_hull_meV_per_atom": 0, "magnetic_order": "none"}, "notes_on_the_results": {"notes": ["So low a barrier is near the least that the calculation resolves, and heat or zero-point motion may leave the real crystal non-polar.", "The path has a gap at every point that was calculated.", "The search went on to far references, which take a large shear, or a shift of over 1.2 Å for some atom or 0.56 Å as a root mean square. Their paths' values are printed only for comparison, since a real crystal may well not switch by so long a route.", "A far one, in space group Cccm, lies 703 meV per atom above the crystal. Its unrelaxed path's barrier is 703 meV per atom, and it carries 5.3 μC/cm²."]}, "run_times": {"this_property": ["r²SCAN relaxation, 3 runs (64 atoms): from 14 s (16 k-points, 7 steps) to 24 s (16 k-points, 11 steps) on 16 vCPUs (AMD EPYC), summing to 53 s.", "r²SCAN single point, 2 runs (64 atoms): 18 s (98 k-points) and 23 s (60 k-points) on 16 vCPUs (AMD EPYC).", "r²SCAN single point with band energies, 4 runs (64 atoms): from 12 s (32 k-points, bands at 3 k-points) to 38 s (40 k-points, bands at 48 k-points) on 16 vCPUs (AMD EPYC), summing to 87 s.", "r²SCAN single point with Berry-phase polarisation, 16 runs (64 atoms, 50 k-points): 11 to 32 s each on 16 vCPUs (AMD EPYC), summing to 6.3 min.", "The learned potential PET-OMat, screening of polarisation-switching paths (64 atoms, 2 paths): 40 s on 4 vCPUs (AMD EPYC).", "Together these used 2.5 vCPU-hours."]}}